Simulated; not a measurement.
{"film": "TiSi2", "face": "C54-TiSi₂(131)", "precursor": "TiCl4", "co_reactants": ["Si2Cl6", "H2"], "about": "A calculated cycle of thermal atomic layer deposition (ALD), in growth on one face of the film itself, so it says nothing of nucleation on another material. Its values are calculated, and use a measurement only where they say so. The precursor and the process may never have been tried, and volatility wasn't calculated. * marks an adsorbed species, (g) a gas and (s) a solid. Formulas show which atoms are joined, and no multiple bonds.", "caveat": "In rev-vdW-DF2's tests of this slab with Cl, CO and an adatom, a finer k-mesh than the energies' moved an energy of adsorption by up to 0.01 eV (0.8%), a wider cell (where the site was the same) by 0.008 eV (0.5%), and more held layers by 0.01 eV (0.7%), where the percentages are of those energies' mean size. By rev-vdW-DF2's static energies this ending would take up more Si even at the film's Si-poor limit, so a lone fragment here binds to a face that would probably be partly covered. The film is taken to be this form of the crystal, though it may grow in another, or be amorphous.", "series": ["Thermal ALD on C54-TiSi₂(131) with Si2Cl6 and then H2, in which the metal's precursor changes", "Thermal ALD on C54-TiSi₂(131) from TiCl4, in which the co-reactant changes", "Thermal ALD from TiCl4 and Si2Cl6 and then H2, in which the film or its face changes"], "conditions": "TiCl4 at 10 Pa for 2 s, then Si2Cl6 at 100 Pa for 10 s, then H2 at 100 Pa for 10 s, each followed by 5 s in vacuum.", "method": {"slab": "The slab was cut from the crystal at rev-vdW-DF2's lattice (a = 4.805, b = 8.267, c = 8.541 Å), and is 7.5 Å thick, with its lowest 50% of atoms held and Si and Ti outermost. In rev-vdW-DF2 its surface energy is 10% above that of the lowest face that was tried, (111), at chemical potentials midway between those of the film's equilibria with its two neighbouring solids.", "dft": "Plane-wave PAW DFT in our DFT code. Each adsorbed fragment and each step was calculated alone on a slab about 11 to 14 Å wide. Learned potentials proposed poses and paths, and rev-vdW-DF2 gave the structures and the adsorbates' harmonic vibrations. r²SCAN+rVV10, optB88-vdW and RPBE are single points on those. optB88-vdW is close kin to rev-vdW-DF2, so their agreement shows little. RPBE has no dispersion, and can leave a molecule unbound on those structures, which acts as a false barrier to its landing, so its kinetics means little for bulky precursors.", "network": "The steps were listed by rule: the loss of each ligand, the scissions of small fragments, chosen transfers of H and of ligands, and the ways to volatile products. A step outside that list may be faster. A metal complex or silane that any of our cycles doses is taken only in the pose in which it lands, even where a step makes it on the face. Some have a form that is lower by 0.2 to about 2 eV, so such a step can be far too slow.", "rates": "Harmonic transition-state theory, on the adsorbates' own modes less a saddle's lowest, with those under 50 cm⁻¹ raised to that, and ideal gases with their full entropy. There's no tunnelling, and equivalent paths count once. Diffusion and a molecule's landing in its adsorbed state are assumed to have no barrier. An atom joins or leaves a solid, with no barrier, as a bare adatom. On a flat face a lone one usually lies well above the solid, so the last ligand may leave more easily at a real step or island. A metal atom can also do so with one of the face's O, as at a kink, and in a further run with one halogen. Either can give etching, which may or may not be real. Where DFT's layers of a compound film's own elements, or of Al or Zn, gather into islands, atoms also pass straight between those and the solids, which can speed etching as well as growth, though a step's values are a lone adatom's. Other atoms first have to leave theirs.", "simulation": "Our own mean-field rate equations, with 15 sites a nm² and nothing fitted to measurements, ran from the clean face for up to 100 cycles. Residues can go on building up for thousands, so even a growth that isn't marked as still changing may later fall, or stop. By-products never return, one with a metal, Si or B but no C or H leaves no faster than its vapour pressure in that functional allows (where it isn't also a reactant, and the calculated solids and 100 Pa of O2 can make it up; RPBE's is often many powers of ten above the others', and can give false etching), and the face keeps its structure. In a cycle, residues stay on top and block the face, and a solid that their chemical potentials favour is only noted. The precursor was also run by itself, on the steps that all its cycles on this face share, and once more with its metal's carbides, nitrides, oxides and phosphides free to grow and one atomic layer of the film within reach. Any carbon of its own can also become graphite, with no barrier, in a third such run, and in no other. In those three its own O, and its N except on a nitride, are crowded as its other fragments are. No other solid has a surface of its own, so the model can miss the growth of an oxide that ends a real window. The cycles ended sooner only where they repeated exactly, or were very slow to integrate. Any others are marked as still changing if their deposit varied by over 5% plus 0.005 atoms a nm² in the last 30, unless they swing. A swing's mean can depend on the time steps. The metal and each calculated compound of the film's two elements can grow, with no barrier to nucleation or to mixing, though a bare metal atom reaches a compound only through its pure solid, and one atomic layer of the earlier film can react in each cycle, or in the whole of a reactant's run by itself. Many windows rest on that depth. Si or B that nothing takes up stays adsorbed, so its dose limits itself by assumption. Bare foreign adatoms that are under 1e-20 a site name no solid, unless the face also holds islands of them, or bare carbon chains.", "crowding": "A fragment's binding weakens as in DFT's layers of it, or of one with the same two or more atoms other than H, and steeply beyond the densest, which a small cell can make too sharp for a large ligand. Any other, and NH3, is raised by the layer's spreading pressure times its van der Waals footprint, and if it's volatile by at most its binding. Any attraction in DFT's layers is left out, unless single atoms gather into islands. A gas with a calculated vapour pressure counts as volatile above 1e-4 Pa, a sharp switch that can itself start or stop the growth. Only this cycle's own layers lend their curves, so another cycle on this face may crowd the same fragment differently. A molecule that may lie on top of the layer takes almost no room, so one that evaporates slowly can pile up past a layer. A metal complex's saddle is raised as its reactants are, and any other by the mean of its two sides. There are no hydrogen bonds between unlike species, so NH3 and H2O are hindered too much. In 5678 of our rev-vdW-DF2 calculations of a fragment or a saddle in a layer of another, made after this rule was chosen, the mean rise was 0.52 eV, and 0.80 eV by this rule, whose mean error was 0.50 eV (77% of the rises' mean size). 40% of those layers were of O, CO, Cl or F, and 75% on pure metals. A full layer can jam, since a step's products need their whole size in it, which can give a false lack of growth. Growth can be very sensitive to those sizes: making one residue 7% smaller cut one cycle's a hundredfold, and giving fragments that differ only in H their own sizes, in place of one, moved some onsets by over 200 K, in several functionals alike. The model also assumes that H crowds only H, that bare metal atoms crowd only each other, that a co-reactant's own O, N, halogen, Si, B, Al or Zn species crowd only each other (but for O beside a halide or oxide precursor), and that all the rest crowd each other. In DFT's layers those groups do crowd each other. The assumption stands in for a real layer's defects and for reactions on top of it, so the groups' amounts can add up to more than a real face holds. One further run has a single group."}, "checks_against_measurements": ["This model missed our pass mark against published processes (70% of each outcome right, and temperatures within 50 K, better than guessing their median and 75% in order). So did an earlier version, whose cases guided its changes. It ran at its own doses, on flat faces, and is fitted to no case, but wasn't built blind to any. Growth counted, self-limited or not, at any temperature that the paper tried, unless one foreign solid stayed favoured. The figures are rev-vdW-DF2's. Its new cases are too few for a pass. Of 6 processes that grew the metal, it grew it in 3, but all of those are just old cases with one more dose. In 6 that grew an oxide or a nitride, it grew no metal, but nothing else either. For 7 precursors, its temperatures of decomposition were a mean 219 K from the published ones (42% of the absolute temperature; +162 K with its sign), or 120 K (23%; +40 K) if their carbon can become graphite, against 85 K for guessing their median. Many of the published ones are only upper bounds, and one is disputed. On the old cases, which are no test of the changes, it grew the metal in 19 of the 24 that did (RPBE in 4, and rev-vdW-DF2 in 2 if every adsorbate crowds every other), and wrongly in 3 of the 11 that didn't. It was off by 78 K (16%; +58 K) in 18 lowest reported temperatures of growth, against 47 K for guessing, and by 267 K (50%; +255 K) in 8 of decomposition, or 126 K (24%; +37 K) with graphite, against 86 K. Temperatures outside 50 to 650 °C count as those ends, and without graphite 9 of the 15 precursors didn't decompose below 650 °C. Most of the processes that grew the metal burn the ligands of Ru, Rh or Ir, and none confirms the model's growth from a chloride, or of a silicide or an aluminide.", "The model also missed our pass mark on published processes for Co, Cu, Ni, Pt, W and four nitrides, with no silicide or aluminide among them. They were listed beforehand, but the model was then changed after runs on closely related cycles, and a few weren't calculated. In rev-vdW-DF2 it grew the metal in 13 of 15 that did (7 if every adsorbate crowds every other, and 4 in RPBE), though two of those were only a Cu precursor's own decomposition. The count stayed at 13 until more of nitrogen's steps were added, which made it 14, but that came after these results had been seen, so the gain is no test. It grew the metal in just 2 of 12 more that had been set aside as poorer tests. It grew a conducting nitride in 2 of 10 that did, and only from 450 °C. Of 28 that gave an oxide, another nitride or nothing, it wrongly grew the conductor in 11 (4 with that crowding), and nothing in 14. With O₂ or O₃ as the only co-reactant, all 12 processes of Co, Cu, Ni and W really gave oxides, but it gave the metal in 7. It was off by a mean 122 K (23% of the absolute temperature; +89 K with its sign) in 11 lowest reported temperatures of growth, most of all on the nitrides, against 79 K for guessing their median. In 11 temperatures of decomposition, many only bounds and none on Cu or Ni, it was off by 264 K (51%; +264 K), or 135 K (26%; +84 K) with graphite, against 66 K. Those figures count as 650 °C the 2 that didn't grow below that, and the 7 that didn't decompose (1 with graphite).", "Against the tabulated enthalpies of 26 whole reactions of 12 precursors (halides, carbonyls and RuO₄), for each molecule of precursor, the mean absolute error was 1.57 eV (47% of the mean size) in rev-vdW-DF2, 1.59 (47%) in r²SCAN+rVV10, 1.94 (57%) in optB88-vdW and 1.76 (52%) in RPBE. Every one was too far uphill in every method, so the methods' spread doesn't show this error. VASP repeated three of them in all but RPBE, and was a further 0.05 to 0.36 eV uphill (2% to 13% of the error). In rev-vdW-DF2, 93 differences between them of over 0.3 eV (5.1 on average) were 15% off, and 95% had the right sign. So rev-vdW-DF2 missed our pass mark (0.5 eV and 15%). For 3 that burn two precursors' ligands, the mean absolute error was 5.53 eV (8.9% of the mean size) in rev-vdW-DF2, 4.46 (7.1%) in r²SCAN+rVV10, 5.67 (9.1%) in optB88-vdW and 4.88 (7.8%) in RPBE. So rev-vdW-DF2 missed our pass mark (the same).", "Against 15 barriers of small molecules on Ru, Rh, Ir and NiAl, derived from measurements (three are those of functionals that match molecular beams, one of them RPBE), the mean absolute error was 0.41 eV (46% of the mean size) in rev-vdW-DF2, 0.50 (55%) in r²SCAN+rVV10, 0.35 (39%) in optB88-vdW and 0.16 (18%) in RPBE. On average rev-vdW-DF2 put the 7 from the gas 0.56 eV (77%) too low, the 5 splittings on the surface 0.29 eV (31%) too low and the 3 recombinations 0.28 eV (22%) too high. In rev-vdW-DF2, 29 differences between them of over 0.2 eV (0.87 on average) were 58% off, and 86% had the right sign. So rev-vdW-DF2 missed our pass mark (0.2 eV and 25%, with differences under 50% off and 85% right in sign). RPBE met it. Trends between faces are barely tested. No measured case had a halogen, a precursor or a large ligand, or was on Mo or a silicide.", "Against 9 binding energies of H, O and small molecules on Ru, Rh and Ir, derived from measurements, the mean absolute error was 0.33 eV (29% of the mean size) in rev-vdW-DF2, 0.49 (43%) in r²SCAN+rVV10, 0.33 (29%) in optB88-vdW and 0.29 (25%) in RPBE. In rev-vdW-DF2, all of them were too strong. RPBE's error is mostly that of NH₃ and two alkanes, which it binds too weakly or not at all. In rev-vdW-DF2, 7 differences between them of over 0.2 eV (0.61 on average) were 25% off, and 100% had the right sign. So rev-vdW-DF2 missed our pass mark (0.2 eV and 25%, with differences under 50% off and 85% right in sign). Trends between faces are barely tested. No measured case had a halogen, a precursor or a large ligand, or was on Mo or a compound."], "this_network": {"fragments": 27, "steps": {"with a saddle": 29, "with no saddle on their lowest proposed path": 2, "with an estimated top": 2, "dropped, since a fragment of theirs falls apart by itself": 2, "left out for want of a value": 2}, "layers": 7, "left_out": ["SiCl2SiCl3* → SiCl3* + SiCl2*", "SiCl* + H* → HCl* + Si*"]}, "how_steps_are_given": "Each functional's list is the reaction energy and the barrier (electronic, in eV), and log10 of the rate constant per second at 200, 300 and 400 °C. All are for the bare face, and count from reactants that lie apart, so crowding changes them. A rate is the constant times each reactant's coverage, and a landing's is for one site at its dose's pressure. The bonds and the prefactor are rev-vdW-DF2's, and the prefactor goes with the electronic barrier at 300 °C. The lists of fastest steps rank only scissions, chosen transfers and desorption, and not additions or most other reverse steps, which may be faster.", "cycle": {"simulation": "rev-vdW-DF2's at 400 °C", "outcome": "no growth of TiSi2", "route": "A closed route for one unit of film, which doesn't run at any useful rate. It's pieced together from the commonest steps in any of that simulation's cycles, with a preference for taking up a co-reactant and for ordinary by-products.", "net": {"reaction": "TiCl4(g) + Si2Cl6(g) + 5 H2(g) → TiSi2(s) + 10 HCl(g)", "electronic energy, and free energy at 200, 300 and 400 °C with each gas at 1 bar, in eV": {"rev-vdW-DF2": [7.47, 5.33, 4.88, 4.45], "r²SCAN+rVV10": [7.93, 5.79, 5.35, 4.91], "optB88-vdW": [8.28, 6.15, 5.7, 5.27], "RPBE": [7.11, 4.97, 4.53, 4.1]}, "agreement": "The functionals agree on the sign at 300 °C, where they differ by up to 1.17 eV, or 23% of its mean size.", "by_other_methods": {"about": "Enthalpy at 298 K, partly from measurement. The gases and the solid's free atoms are in each method, in Gaussians, with rev-vdW-DF2's vibrations. The atoms condense by their elements' measured enthalpies of sublimation (CRC Handbook, 2000), and a compound forms from its elements in rev-vdW-DF2. It has no spin–orbit coupling, whose lowering of a heavy atom would put deposition further downhill. No rate or simulation uses it. Against the tabulated enthalpies of 12 reductions of gaseous halides and oxides by H₂, the mean absolute error was 0.46 eV (20% of the mean size) in ωB97M-V, 0.55 (23%) in ωB97M(2) and 0.35 (15%) in CCSD(T). So ωB97M-V missed our pass mark (0.5 eV and 15%). On the 26 reactions by which the slabs' methods were checked, the mean absolute error was 0.72 eV (21% of the mean size) in ωB97M-V, 0.85 (25%) in ωB97M(2) and 0.32 (9.4%) in CCSD(T). On the 3 that burn ligands, the mean absolute error was 1.68 eV (2.7% of the mean size) in ωB97M-V, 1.68 (2.7%) in ωB97M(2) and 0.32 (2.1%) in CCSD(T) (on the 1 that gave a value). No scored case had Rh or Ir.", "enthalpy_at_25_°C_eV": {"CCSD(T)": 6.56, "ωB97M-V": 6.34, "ωB97M(2)": 6.6}}}, "doses": [{"dose": "TiCl4", "sum": "TiCl4(g) + 1/2 Si* → TiCl3* + 1/2 SiCl2*", "steps": [{"step": "TiCl4(g) → TiCl4*", "rev-vdW-DF2": [-3.29, 0.0, 3.8, 3.7, 3.7], "r²SCAN+rVV10": [-3.49, 0.0, 3.8, 3.7, 3.7], "optB88-vdW": [-3.26, 0.0, 3.8, 3.7, 3.7], "RPBE": [-1.53, 0.0, 3.8, 3.7, 3.7]}, {"step": "TiCl4* → TiCl3* + Cl*, with no saddle by assumption", "note": "Many starts of TiCl4* fell apart as they relaxed on the learned potential PET-MAD, so the simulation lets it split and rejoin with no saddle, beside any path that has one. DFT didn't test that.", "reaction_energy_eV": {"rev-vdW-DF2": -1.0, "r²SCAN+rVV10": -1.05, "optB88-vdW": -1.11, "RPBE": -1.45}}, {"step": "Cl* + Si* → SiCl*", "times": "1/2", "rev-vdW-DF2": [1.02, 1.03, 1.0, 3.0, 4.3], "r²SCAN+rVV10": [0.97, 0.98, 1.5, 3.3, 4.6], "optB88-vdW": [1.07, 1.07, 0.5, 2.6, 4.0], "RPBE": [0.91, 0.93, 2.1, 3.8, 5.1], "bonds_at_the_saddle": "Si–Cl 2.11 Å", "log10_prefactor": 12.0}, {"step": "SiCl* + Cl* → SiCl2*", "times": "1/2", "rev-vdW-DF2": [0.21, 0.23, 9.3, 9.7, 10.0], "r²SCAN+rVV10": [0.21, 0.23, 9.2, 9.7, 10.0], "optB88-vdW": [0.27, 0.27, 8.8, 9.3, 9.7], "RPBE": [0.42, 0.43, 7.2, 8.0, 8.5], "bonds_at_the_saddle": "Si–Cl 2.56 Å", "log10_prefactor": 11.7}]}, {"dose": "Si2Cl6", "sum": "2/7 TiSi2(s) + Si2Cl6(g) → 2/7 TiCl3* + 18/7 SiCl2*", "steps": [{"step": "Si2Cl6(g) → Si2Cl6*", "rev-vdW-DF2": [-1.16, 0.0, 4.7, 4.7, 4.6], "r²SCAN+rVV10": [-1.21, 0.0, 4.7, 4.7, 4.6], "optB88-vdW": [-1.3, 0.0, 4.7, 4.7, 4.6], "RPBE": [0.22, 0.22, -2.4, -1.8, -1.3]}, {"step": "Si2Cl6* → 2 SiCl3*", "note": "Its top isn't a converged saddle, but is held where a learned potential's was.", "rev-vdW-DF2": [-3.04, 8.8, 9.5, 10.0], "r²SCAN+rVV10": [-2.84, 0.52, 7.4, 8.3, 9.0], "optB88-vdW": [-2.87, 0.44, 8.2, 9.0, 9.6], "RPBE": [-2.45, 0.77, 4.7, 6.1, 7.1], "log10_prefactor": 12.9}, {"step": "SiCl3* → SiCl2* + Cl*", "times": "2", "rev-vdW-DF2": [-1.16, 0.05, 12.2, 12.3, 12.4], "r²SCAN+rVV10": [-1.36, 0.1, 11.7, 11.9, 12.1], "optB88-vdW": [-1.16, 0.04, 12.3, 12.4, 12.5], "RPBE": [-1.16, 0.07, 12.0, 12.2, 12.3], "bonds_at_the_saddle": "Si–Cl 2.76 Å", "log10_prefactor": 12.8}, {"step": "1/2 TiSi2(s) → 1/2 Ti(s) + Si*", "times": "4/7", "reaction_energy_eV": {"rev-vdW-DF2": 0.21, "r²SCAN+rVV10": 0.22, "optB88-vdW": 0.13, "RPBE": 0.18}}, {"step": "Ti(s) → Ti*", "times": "2/7", "reaction_energy_eV": {"rev-vdW-DF2": 0.28, "r²SCAN+rVV10": 0.21, "optB88-vdW": 0.27, "RPBE": 0.27}}, {"step": "Ti* + Cl* → TiCl*", "times": "2/7", "rev-vdW-DF2": [-0.63, 0.19, 10.1, 10.5, 10.7], "r²SCAN+rVV10": [-0.68, 0.2, 10.1, 10.4, 10.7], "optB88-vdW": [-0.6, 0.21, 10.0, 10.3, 10.6], "RPBE": [-0.62, 0.24, 9.6, 10.0, 10.3], "bonds_at_the_saddle": "Ti–Cl 5.00 Å", "log10_prefactor": 12.2}, {"step": "TiCl* + Cl* → TiCl2*", "times": "2/7", "rev-vdW-DF2": [-0.85, 0.3, 9.0, 9.6, 10.0], "r²SCAN+rVV10": [-0.92, 0.35, 8.5, 9.2, 9.6], "optB88-vdW": [-0.84, 0.33, 8.7, 9.3, 9.8], "RPBE": [-0.79, 0.4, 8.0, 8.7, 9.2], "bonds_at_the_saddle": "Ti–Cl 3.40 Å", "log10_prefactor": 12.2}, {"step": "TiCl2* + Cl* → TiCl3*", "times": "2/7", "rev-vdW-DF2": [0.17, 0.89, 2.9, 4.5, 5.7], "r²SCAN+rVV10": [0.11, 0.93, 2.4, 4.1, 5.4], "optB88-vdW": [0.17, 0.94, 2.3, 4.0, 5.3], "RPBE": [0.16, 1.04, 1.3, 3.2, 4.6], "bonds_at_the_saddle": "Ti–Cl 3.29 Å", "log10_prefactor": 12.3}, {"step": "Cl* + Si* → SiCl*", "times": "4/7", "values": "as above"}, {"step": "SiCl* + Cl* → SiCl2*", "times": "4/7", "values": "as above"}]}, {"dose": "H2", "sum": "9/7 TiCl3* + 43/14 SiCl2* + 5 H2(g) → 9/7 TiSi2(s) + 10 HCl(g) + 1/2 Si*", "steps": [{"step": "TiCl3* → TiCl2* + Cl*", "times": "9/7", "rev-vdW-DF2": [-0.17, 0.72, 4.7, 6.1, 7.0], "r²SCAN+rVV10": [-0.11, 0.82, 3.7, 5.2, 6.3], "optB88-vdW": [-0.17, 0.77, 4.2, 5.6, 6.6], "RPBE": [-0.16, 0.88, 3.0, 4.7, 5.8], "bonds_at_the_saddle": "Ti–Cl 3.29 Å", "log10_prefactor": 12.4}, {"step": "TiCl2* → TiCl* + Cl*", "times": "9/7", "rev-vdW-DF2": [0.85, 1.15, 0.5, 2.7, 4.2], "r²SCAN+rVV10": [0.92, 1.27, -0.7, 1.6, 3.3], "optB88-vdW": [0.84, 1.16, 0.4, 2.6, 4.1], "RPBE": [0.79, 1.19, 0.1, 2.3, 3.9], "bonds_at_the_saddle": "Ti–Cl 3.40 Å", "log10_prefactor": 12.8}, {"step": "SiCl2* → SiCl* + Cl*", "times": "43/14", "rev-vdW-DF2": [-0.21, 0.01, 12.2, 12.3, 12.3], "r²SCAN+rVV10": [-0.21, 0.02, 12.1, 12.2, 12.2], "optB88-vdW": [-0.27, 0.01, 12.3, 12.3, 12.4], "RPBE": [-0.42, 0.01, 12.3, 12.3, 12.3], "bonds_at_the_saddle": "Si–Cl 2.56 Å", "log10_prefactor": 12.4}, {"step": "H2(g) → H2*", "times": "5", "rev-vdW-DF2": [0.0, 5.8, 5.7, 5.7], "r²SCAN+rVV10": [-0.43, 0.0, 5.8, 5.7, 5.7], "optB88-vdW": [-0.38, 0.0, 5.8, 5.7, 5.7], "RPBE": [-0.17, 0.0, 5.8, 5.7, 5.7]}, {"step": "SiCl* → Cl* + Si*", "times": "43/14", "rev-vdW-DF2": [-1.02, 0.01, 12.1, 12.1, 12.1], "r²SCAN+rVV10": [-0.97, 0.02, 12.0, 12.0, 12.0], "optB88-vdW": [-1.07, 0.01, 12.1, 12.1, 12.1], "RPBE": [-0.91, 0.02, 12.0, 12.0, 12.1], "bonds_at_the_saddle": "Si–Cl 2.11 Å", "log10_prefactor": 12.2}, {"step": "TiCl* → Ti* + Cl*", "times": "9/7", "rev-vdW-DF2": [0.63, 0.82, 3.6, 5.2, 6.2], "r²SCAN+rVV10": [0.68, 0.88, 3.0, 4.7, 5.8], "optB88-vdW": [0.6, 0.81, 3.7, 5.2, 6.3], "RPBE": [0.62, 0.87, 3.2, 4.8, 5.9], "bonds_at_the_saddle": "Ti–Cl 5.00 Å", "log10_prefactor": 12.4}, {"step": "H2* → 2 H*", "times": "5", "rev-vdW-DF2": [-0.09, 0.43, 8.0, 8.7, 9.1], "r²SCAN+rVV10": [-0.08, 0.42, 8.2, 8.8, 9.2], "optB88-vdW": [-0.07, 0.51, 7.2, 8.0, 8.5], "RPBE": [-0.02, 0.48, 7.6, 8.3, 8.8], "bonds_at_the_saddle": "H–H 1.12 Å", "log10_prefactor": 12.5}, {"step": "Cl* + H* → HCl(g)", "times": "10", "note": "No minimum was found for HCl*, whose pieces stand for it.", "rev-vdW-DF2": [2.25, 2.25, -8.7, -4.5, -1.7], "r²SCAN+rVV10": [2.33, 2.33, -9.5, -5.2, -2.3], "optB88-vdW": [2.33, 2.33, -9.5, -5.2, -2.2], "RPBE": [1.76, 1.76, -3.4, -0.2, 2.0], "log10_prefactor": 15.3}, {"step": "Ti* → Ti(s)", "times": "9/7", "reaction_energy_eV": {"rev-vdW-DF2": -0.28, "r²SCAN+rVV10": -0.21, "optB88-vdW": -0.27, "RPBE": -0.27}}, {"step": "1/2 Ti(s) + Si* → 1/2 TiSi2(s)", "times": "18/7", "reaction_energy_eV": {"rev-vdW-DF2": -0.21, "r²SCAN+rVV10": -0.22, "optB88-vdW": -0.13, "RPBE": -0.18}}]}]}, "competing_reactions": {"fastest_steps_of_each_reactant_and_ligand": {"TiCl4*": [{"step": "TiCl4* → TiCl3* + Cl*, with no saddle by assumption", "values": "as above"}, {"step": "TiCl4* → TiCl3* + Cl*", "rev-vdW-DF2": [-1.0, 0.14, 11.3, 11.6, 11.7], "r²SCAN+rVV10": [-1.05, 0.19, 10.7, 11.1, 11.3], "optB88-vdW": [-1.11, 0.08, 11.8, 12.0, 12.1], "RPBE": [-1.45, 0.0, 13.0, 13.1, 13.1], "bonds_at_the_saddle": "Ti–Cl 3.65 Å", "log10_prefactor": 12.8}, {"step": "TiCl4* + Si* → TiCl3* + SiCl*", "rev-vdW-DF2": [0.02, 0.92, 3.0, 4.7, 5.9], "r²SCAN+rVV10": [-0.09, 1.03, 1.8, 3.8, 5.1], "optB88-vdW": [-0.05, 0.89, 3.3, 5.0, 6.2], "RPBE": [-0.54, 0.73, 5.1, 6.4, 7.4], "bonds_at_the_saddle": "Ti–Cl 3.41 Å, Cl–Si 2.55 Å", "log10_prefactor": 12.8}, {"step": "TiCl4* → TiCl4(g)", "rev-vdW-DF2": [3.29, 3.29, -16.9, -11.0, -6.9], "r²SCAN+rVV10": [3.49, 3.49, -19.1, -12.8, -8.4], "optB88-vdW": [3.26, 3.26, -16.6, -10.7, -6.6], "RPBE": [1.53, 1.53, 1.8, 4.4, 6.3], "log10_prefactor": 17.9}], "Si2Cl6*": [{"step": "Si2Cl6* → SiCl2SiCl3* + Cl*", "rev-vdW-DF2": [-2.63, 0.12, 11.2, 11.4, 11.6], "r²SCAN+rVV10": [-2.55, 0.19, 10.5, 10.8, 11.0], "optB88-vdW": [-2.6, 0.12, 11.2, 11.4, 11.6], "RPBE": [-2.32, 0.27, 9.6, 10.1, 10.5], "bonds_at_the_saddle": "Si–Cl 2.07 Å", "log10_prefactor": 12.5}, {"step": "Si2Cl6* → 2 SiCl3*", "values": "as above"}, {"step": "Si2Cl6* → Si2Cl6(g)", "rev-vdW-DF2": [1.16, 1.16, 5.4, 7.4, 8.7], "r²SCAN+rVV10": [1.21, 1.21, 4.9, 6.9, 8.3], "optB88-vdW": [1.3, 1.3, 4.0, 6.2, 7.7], "RPBE": [-0.22, 0.0, 13.0, 13.1, 13.1], "log10_prefactor": 17.6}], "H2*": [{"step": "H2* → H2(g)", "rev-vdW-DF2": [10.4, 10.9, 11.3], "r²SCAN+rVV10": [0.43, 0.43, 9.9, 10.5, 11.0], "optB88-vdW": [0.38, 0.38, 10.4, 11.0, 11.3], "RPBE": [0.17, 0.17, 12.7, 12.8, 12.9], "log10_prefactor": 14.3}, {"step": "H2* → 2 H*", "values": "as above"}, {"step": "H2* + Cl* → Cl* + 2 H*", "note": "No minimum was found for HCl*, whose pieces stand for it.", "rev-vdW-DF2": [-0.09, 1.54, -4.0, -1.3, 0.6], "r²SCAN+rVV10": [-0.08, 1.61, -4.7, -1.9, 0.0], "optB88-vdW": [-0.07, 1.62, -4.9, -2.0, -0.1], "RPBE": [-0.02, 1.58, -4.4, -1.7, 0.3], "bonds_at_the_saddle": "H–H 1.48 Å, H–Cl 1.40 Å", "log10_prefactor": 12.2}]}, "the_precursor_alone": {"about": "One dose and purge of the precursor on the clean face at 400 °C, in rev-vdW-DF2's simulation.", "gases_given_off_less_taken_up_per_nm2": {"TiCl4(g)": -7.8, "TiCl3(g)": 5.0, "SiCl2(g)": 0.12}, "left_on_each_nm2": {"SiCl2*": 3.3, "TiCl3*": 3.0, "Si*": 1.6, "Cl*": 0.064}, "doubt": "For its gases to leave at 400 °C, the model's crowding has to weaken their binding: TiCl3's by at least 1.8 eV. On a real face they may stay, or react in another way.", "one_of_its_routes": "1/2 TiSi2(s) + TiCl4(g) → 1/2 TiSi(s) + TiCl3(g) + 1/2 SiCl2*", "steps": [{"step": "TiCl4(g) → TiCl4*", "values": "as above"}, {"step": "TiCl4* → TiCl3* + Cl*, with no saddle by assumption", "values": "as above"}, {"step": "TiCl3* → TiCl3(g)", "rev-vdW-DF2": [4.41, 4.41, -28.2, -20.2, -14.6], "r²SCAN+rVV10": [4.48, 4.48, -29.0, -20.9, -15.2], "optB88-vdW": [4.41, 4.41, -28.2, -20.2, -14.7], "RPBE": [3.15, 3.15, -14.9, -9.2, -5.3], "log10_prefactor": 18.5}, {"step": "TiSi2(s) → TiSi(s) + Si*", "times": "1/2", "reaction_energy_eV": {"rev-vdW-DF2": -0.51, "r²SCAN+rVV10": -0.6, "optB88-vdW": -0.61, "RPBE": -0.53}}, {"step": "Cl* + Si* → SiCl*", "times": "1/2", "values": "as above"}, {"step": "SiCl* + Cl* → SiCl2*", "times": "1/2", "values": "as above"}]}, "by_thermodynamics": {"about": "Each reactant's most favourable overall reaction by itself or with the film, whatever its rate, among the calculated solids and this network's gases, by rev-vdW-DF2's free energy at 300 °C.", "TiCl4": "none", "Si2Cl6": {"reaction": "3/2 TiSi2(s) + Si2Cl6(g) → 5 Si(s) + 3/2 TiCl4(g)", "electronic energy, and free energy at 200, 300 and 400 °C with each gas at 1 bar, in eV": {"rev-vdW-DF2": [-0.51, -0.89, -0.96, -1.03], "r²SCAN+rVV10": [-0.49, -0.87, -0.95, -1.02], "optB88-vdW": [-1.12, -1.5, -1.57, -1.64], "RPBE": [-0.65, -1.03, -1.1, -1.17]}, "agreement": "The functionals agree on the sign at 300 °C, where they differ by up to 0.62 eV, or 54% of its mean size."}, "H2": "none"}, "decomposition_in_the_gas": {"method": "Single points in Gaussian bases in our DFT code, on PBE0-D3(BJ) structures, for the single steps that a search with the learned potential OrbMol-v2 found likeliest. Saddles have transition-state theory's rates, and bonds that break without one a ceiling, from rejoining at every collision. The rates are for 10 Pa of the vapour in 100 Pa of N2, and are forward ones alone, so less is lost where the products rejoin. Surfaces, chains and routes of several steps aren't counted, and can be far faster. Against 5 measured rates of silanes' and aluminium alkyls' eliminations at high pressure, the rates were off by a mean factor of 18.1 in ωB97M-V, 19.8 in PBE0-D3(BJ) and 86.0 in r²SCAN-D4. As free-energy barriers, in ωB97M-V, 8 differences between them of over 0.2 eV (0.68 on average) were 29% off, and 100% had the right sign. So ωB97M-V missed our pass mark (tenfold, with differences under 50% off and 85% right in sign). No transition metal's rate was checked, nor the slowing at low pressure. These rates aren't in the simulation.", "TiCl4": {"fastest_at_400_°C": "TiCl4 → TiCl3 + Cl", "log10 of a ceiling on the calculated channels' forward rate per second at 200, 300 and 400 °C": {"ωB97M-V": [-22.1, -15.8, -11.4], "PBE0-D3(BJ)": [-23.9, -17.2, -12.6], "r²SCAN-D4": [-27.6, -20.2, -15.1], "ωB97M(2)": [-24.8, -17.9, -13.2], "CCSD(T)": [-24.4, -17.6, -13.0]}}, "Si2Cl6": {"fastest_at_400_°C": "Si2Cl6 → SiCl4 + SiCl2", "log10 of the calculated channels' forward rate per second at 200, 300 and 400 °C": {"ωB97M-V": [-7.2, -3.5, -1.0], "PBE0-D3(BJ)": [-7.7, -3.9, -1.3], "r²SCAN-D4": [-7.7, -4.0, -1.3], "ωB97M(2)": [-8.3, -4.4, -1.7], "CCSD(T)": [-8.8, -4.8, -2.1]}}, "H2": {"fastest_at_400_°C": "H2 → 2 H", "log10 of a ceiling on the calculated channels' forward rate per second at 200, 300 and 400 °C": {"ωB97M-V": [-39.8, -31.6, -25.8], "PBE0-D3(BJ)": [-38.0, -30.1, -24.5], "r²SCAN-D4": [-39.4, -31.3, -25.6], "ωB97M(2)": [-39.8, -31.6, -25.8], "CCSD(T)": [-40.2, -31.9, -26.1]}}}}, "simulated_growth": {"about": "Simulated every 25 °C. Growth is the metal's atoms a nm² in the last cycle, and counts from 0.15. It's unlimited, as in chemical vapour deposition, if it's over 30 or if a dose of the precursor by itself still deposits over a quarter as much after 200 to 1,900 s of it, on the shared steps, which lack any traps or routes that this cycle's add. That deposit may then still be changing, by tenfold or more. What one reactant deposits otherwise is named at about that share, and etching is a net loss of the metal. Such rates assume an endless supply of gas. Self-limited growth needn't be saturated, since the cycle may clear the residues that stop a reactant by itself. A window is where growth is self-limited, the metal's share of the deposit is within 9 at.% of the film's, the precursor doesn't go on depositing with its residues, and no foreign solid is named. One is named only if it's favoured at the end of every dose (in unlimited growth, of the precursor's), among the elements and the incomplete set of compounds, nearly all binary, that were calculated. The face also has to hold over one atom a nm² of each of its foreign elements, even if only in whole ligands, so a solid may be favoured within a window too. Of several, the one that gains most for each of its atoms is named, though another may be more stable. All four functionals put every checked deposition from a halide, a carbonyl or RuO4 too far uphill, by about half of its enthalpy's mean size, so a lack of growth, or etching, may be false even where they agree.", "doubt": "TiCl3 leaves as fast as its vapour pressure in the model allows at 200 to 225 °C in r²SCAN+rVV10; 225 °C in optB88-vdW. That rate is an upper bound, and the pressure can be several powers of ten off, so any etching, onset or end of growth there is unsure.", "rev-vdW-DF2": {"outcomes": {"50 to 400 °C": "no growth of TiSi2", "425 to 525 °C": "etching", "550 to 650 °C": "etching; a dose converts or removes nearly all of the main solid within reach, so the amounts may depend on that assumed depth"}, "°C": [100, 150, 200, 250, 300, 350, 400], "Ti in a cycle": [0, 0, 0, 0, 0, -0.011, -0.14], "Si in a cycle": [0, 0, 0, 0, 0, -0.023, -0.28], "Ti from the precursor alone": [0, 0, 0, 0, 0, -0.06, "etches all within reach"], "still_changing_in_the_last_cycle": "250 and 400 °C", "at_400_°C_where_the_cycles_give_no_growth": {"left_on_each_nm2": {"Si*": 2.6, "TiCl3*": 1.9, "SiCl2SiCl3*": 1.8, "TiCl2*": 0.96}, "most_limiting_step": "None was confirmed. Making Cl* + H* → HCl(g) ten times faster both ways raises the growth a few cycles later from -0.13 to 0.31, the most of 7 tried that pile up no residue, but that gain fades. Over the last 20 of 200 more cycles the mean growth is -0.05 with that haste, and -0.097 without. No other step was followed so long."}}, "r²SCAN+rVV10": {"outcomes": {"50 to 375 °C": "no growth of TiSi2", "400 to 500 °C": "etching", "525 to 650 °C": "etching; a dose converts or removes nearly all of the main solid within reach, so the amounts may depend on that assumed depth"}, "°C": [100, 150, 200, 250, 300, 350, 400], "Ti in a cycle": [0, 0, 0, 0, 0, -0.02, -0.2], "Si in a cycle": [0, 0, 0, 0, 0, -0.033, -0.4], "Ti from the precursor alone": [0, 0, 0, 0, 0, -0.014, "etches all within reach"], "still_changing_in_the_last_cycle": "50 to 75 °C", "at_375_°C_where_the_cycles_give_no_growth": {"left_on_each_nm2": {"Si*": 6.8, "TiCl3*": 3.0, "SiCl2*": 0.46, "Cl*": 0.069}}}, "optB88-vdW": {"outcomes": {"50 to 325 °C": "no growth of TiSi2", "350 °C": "no growth of TiSi2; a dose converts or removes nearly all of the main solid within reach, so the amounts may depend on that assumed depth", "375 °C": "etching; a dose converts or removes nearly all of the main solid within reach, so the amounts may depend on that assumed depth", "400 °C": "no growth of TiSi2", "425 to 475 °C": "etching", "500 to 650 °C": "etching; a dose converts or removes nearly all of the main solid within reach, so the amounts may depend on that assumed depth"}, "°C": [100, 150, 200, 250, 300, 350, 400], "Ti in a cycle": [0, 0, 0, 0, 0, -0.062, -0.14], "Si in a cycle": [0, 0, 0, 0, 0, -0.12, -0.29], "Ti from the precursor alone": [0, 0, 0, 0, 0, -0.11, "etches all within reach"], "still_changing_in_the_last_cycle": "350 and 400 °C", "at_400_°C_where_the_cycles_give_no_growth": {"left_on_each_nm2": {"SiCl2SiCl3*": 2.2, "TiCl3*": 2.2, "TiCl2*": 0.96}}}, "RPBE": {"outcomes": {"50 to 300 °C": "no growth of TiSi2", "325 to 375 °C": "etching", "400 to 650 °C": "etching; a dose converts or removes nearly all of the main solid within reach, so the amounts may depend on that assumed depth"}, "°C": [100, 150, 200, 250, 300, 350, 400], "Ti in a cycle": [0, 0, 0, 0, -0.088, -0.37, -2.9], "Si in a cycle": [0, 0, 0, -0.005, -0.18, -0.73, -5.9], "Ti from the precursor alone": [0, 0, 0, -0.01, "etches all within reach", "etches all within reach", "etches all within reach"], "at_300_°C_where_the_cycles_give_no_growth": {"left_on_each_nm2": {"Si*": 2.8, "TiCl2*": 1.5, "TiCl3*": 1.1, "Cl*": 0.47}}}, "rev-vdW-DF2, if every adsorbate crowds every other": {"50 °C": "no growth of TiSi2, with solid TiCl3 favoured", "75 to 425 °C": "no growth of TiSi2", "450 to 525 °C": "etching", "550 to 650 °C": "etching; a dose converts or removes nearly all of the main solid within reach, so the amounts may depend on that assumed depth"}, "rev-vdW-DF2, if a metal atom can join or leave the film with one halogen, as at a kink": {"50 to 400 °C": "no growth of TiSi2", "425 to 475 °C": "etching", "500 to 650 °C": "etching; a dose converts or removes nearly all of the main solid within reach, so the amounts may depend on that assumed depth"}}, "one_simulated_cycle": {"about": "Cycle 100 of rev-vdW-DF2's simulation at 400 °C, on each nm². Only the largest amounts are given.", "doses": [{"dose": "TiCl4", "gases_given_off_less_taken_up": {"TiCl3(g)": 2.4, "TiCl4(g)": -2.4, "SiCl2(g)": 0.37}, "left_after_its_purge": {"TiCl3*": 3.0, "Si*": 1.9, "SiCl2SiCl3*": 1.7, "SiCl2*": 0.29, "Cl*": 0.085}, "change_in_solids": {"TiSi(s)": -0.33, "TiSi2(s)": 0.27}}, {"dose": "Si2Cl6", "gases_given_off_less_taken_up": {"TiCl4(g)": 0.12, "Si2Cl6(g)": -0.039}, "left_after_its_purge": {"TiCl3*": 3.0, "Si*": 2.3, "SiCl2SiCl3*": 1.8, "SiCl2*": 0.13}, "change_in_solids": {"TiSi2(s)": -0.11, "TiSi(s)": -0.035}}, {"dose": "H2", "gases_given_off_less_taken_up": {"HCl(g)": 1.3, "H2(g)": -0.64}, "left_after_its_purge": {"Si*": 2.6, "TiCl3*": 1.9, "SiCl2SiCl3*": 1.8, "TiCl2*": 0.96, "Cl*": 0.26}, "change_in_solids": {"TiSi(s)": 0.36, "TiSi2(s)": -0.3}}], "atoms_still_piling_up_in_each_cycle": {"Cl": 0.049}}, "simulated_window_up_to_400_°C": {"rev-vdW-DF2": "none", "r²SCAN+rVV10": "none", "optB88-vdW": "none", "RPBE": "none", "agreement": "No functional has one.", "rev-vdW-DF2, if every adsorbate crowds every other": "none", "rev-vdW-DF2, if the steps whose tops weren't found have no barrier": "none", "rev-vdW-DF2, if a metal atom can join or leave the film with one halogen, as at a kink": "none"}}